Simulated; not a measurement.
{"formula": "ZnMn2GaO6", "space_group": "P1", "property": "magnetocrystalline anisotropy and orbital moments", "method": {"name": "r²SCAN with spin–orbit coupling, by second variation with a local stand-in for r²SCAN's exchange–correlation kernel in the spins' response", "program": "dft", "known_error": "On insulators with first-row d³ or high-spin d⁵ ions in our tests, it missed the measured anisotropy by up to 0.35 meV per magnetic atom."}, "notes": ["The finest k-mesh has 3,456 points, with 65 empty bands and a smearing of 0.1 eV.", "An element's sites are numbered as they come in the structure.", "The remaining notes are on the crystal's structure and ground state.", "In our tests on oxides, the gap in r²SCAN with a U missed measured ones by 0.5 eV on average, and was about as often too wide as too narrow.", "r²SCAN+U can choose the wrong magnetic order, or give one to a crystal that really has none."], "caution": "Some of these results are doubtful; see the notes after them.", "structure": {"cell": {"a": 4.926, "b": 5.023, "c": 5.25, "alpha": 116.25, "beta": 89.98, "gamma": 118.61}, "sites": [["Zn", "1a", 0, 0, 0], ["Mn", "1a", 0.2701, 0.5363, 0.8354], ["Mn", "1a", 0.7782, 0.5542, 0.3584], ["Ga", "1a", 0.4775, 0.9546, 0.4499], ["O", "1a", 0.0602, 0.7175, 0.1374], ["O", "1a", 0.1692, 0.7248, 0.6263], ["O", "1a", 0.4066, 0.4644, 0.1389], ["O", "1a", 0.5422, 0.4151, 0.6179], ["O", "1a", 0.6732, 0.0879, 0.1572], ["O", "1a", 0.8593, 0.0189, 0.6206]], "relaxed_in": "r²SCAN+U (U = 1.7 eV on Mn)", "starting_structure": "a calculated one from the Alexandria database"}, "values": {"anisotropy_constant_MJ_per_m3": null}, "ground_state": {"method": "r²SCAN+U", "program": "dft", "energy_above_hull_meV_per_atom": 56, "magnetic_order": "ferromagnetic"}, "notes_on_the_results": {"notes": ["None of the figures below is given as a value, since r²SCAN loses the gap that the crystal has in its ground state.", "Spin–orbit coupling is added to the collinear state by second variation. In r²SCAN the spin moments within atomic spheres are Mn1 3.24, Mn2 2.66, O5 0.05, O6 0.06 μB. This calculation leaves out the U, so its moments and gap differ from the ground state's. The net spin moment gives μ₀M = 0.83 T.", "The easiest direction comes out as [0.76 1 0.48]. Spins along [0.77 −0.64 1] cost 0.298 meV per magnetic atom more, and along [−0.83 0.36 1], the hardest, 0.307. The barrier between the first two is K = 0.97 MJ/m³.", "Orbital moments within atomic spheres, in second variation, with the spins along [0.76 1 0.48] and then along [0.77 −0.64 1], and positive where parallel to the atom's spin: Mn1 −0.022 and −0.007; Mn2 −0.016 and −0.015 μB.", "The remaining notes are on the crystal's structure and ground state.", "The gap depends on the magnetic order: on the k-points of the final runs in r²SCAN+U, an order with opposed spins at +9.2 meV per Mn has a gap about 0.5 eV wider than the given order's."]}, "run_times": {"this_property": ["r²SCAN single point with force-theorem magnetic anisotropy, 3 runs (10 atoms, spin-polarised): from 51 s (180 k-points) to 5.7 min (432 k-points, 3,456-point k-mesh for the non-self-consistent bands) on 16 vCPUs (AMD EPYC), summing to 8.3 min.", "pymatgen, Ewald sums of magnetic dipoles: 2 s on 4 vCPUs (AMD EPYC).", "Together these used 2.2 vCPU-hours."]}}